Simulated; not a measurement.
{"formula": "Y3In", "space_group": "Immm", "property": "relaxed structure and formation energy", "method": {"name": "r²SCAN", "program": "dft", "known_error": "On alloys and other crystals with few anions or none in our tests, it missed measured formation enthalpies by 0.05 eV per atom and volumes by 1.5% on average. Its competing phases and elements may have used any of our builds. Put on one zero, their energies agreed within 0.13 meV per atom in nine of ten, but about one magnetic run in fifty ended in another state."}, "notes": ["A learned potential took the relaxation's first steps, and DFT finished it. No distortion of lower symmetry was looked for, except any that an order of spins or orbitals brings, so the crystal may be unstable against one.", "The hull is built from a list of measured and predicted phases of these elements, in the same method. Most of those were relaxed by a learned potential and then loosely by DFT, which in a few left the potential's cell as it was.", "In our tests the cohesive energies of 22 transition metals missed by 0.4 eV per atom on average, and a compound carries its elements' errors in proportion.", "The states at the Fermi level are averaged over about 0.1 eV.", "A label such as Y1 counts that element's sites, in the structure's order.", "The formation energy is relative to hcp Y (ferromagnetic in r²SCAN, unlike the real metal; the moments lower that metal by about 40 meV per Y atom) and tetragonal In."], "values": {"formation_energy_eV_per_atom": -0.326, "energy_above_hull_meV_per_atom": 45, "cohesive_energy_eV_per_atom": 4.02, "band_gap_eV": 0.0, "states_at_fermi_level_per_eV_per_atom": 0.84, "unenhanced_sommerfeld_coefficient_mJ_per_K2_per_mol_of_atoms": 1.99, "density_g_per_cm3": 5.3, "volume_Å3_per_atom": 29.89, "magnetic_order": "none", "dimensions_of_bonding": 3, "is_polar": false, "nearest_neighbours_Å": {"Y–In": 3.2}, "neighbours": {"Y1": "4 In at 3.30 Å and 10 Y (4 at 3.67, 4 at 3.76 and 2 at 3.92 Å)", "Y2": "2 In at 3.20 Å and 10 Y at 3.37 to 3.92 Å", "In": "8 Y (4 at 3.20 and 4 at 3.30 Å) [cube]"}, "shortest_distances_of_other_pairs_Å": {"In–In": 3.92}, "lowest_mixture_of_other_formulas": [{"formula": "Y2In", "space_group": "P6_3/mmc", "share_of_atoms": 0.75, "formation_energy_eV_per_atom": -0.495, "structure_is_from": "the Materials Project"}, {"formula": "Y", "share_of_atoms": 0.25}], "energy_above_that_mixture_meV_per_atom": 45}, "structure": {"cell": {"a": 3.916, "b": 5.318, "c": 11.483}, "sites": [["Y", "2a", 0, 0, 0], ["Y", "4j", 0.5, 0, 0.2796], ["In", "2c", 0.5, 0.5, 0]], "relaxed_in": "r²SCAN", "before_relaxation": {"source": "a calculated one from the Alexandria database", "space_group": "Immm", "cell": {"a": 3.873, "b": 5.356, "c": 11.49}, "sites": [["Y", "2a", 0, 0, 0], ["Y", "4j", 0.5, 0, 0.2778], ["In", "2c", 0.5, 0.5, 0]]}}, "notes_on_the_results": {"notes": ["Another structure of this formula, one from the Materials Project in space group P6_3/mmc, lies 25 meV per atom below the crystal. That structure has a formation energy of −0.351 eV per atom and 29.2 Å³ per atom, and is listed with 8 atoms in its primitive cell. On its own mesh of k-points, that structure's gap is zero in r²SCAN.", "No lower state came from starting with parallel or opposed spins."]}, "run_times": {"relaxation_and_ground_state": ["The learned potential PET-MAD, first guess at the structure, which DFT may not use (4 atoms): 9 s on 4 vCPUs (AMD EPYC).", "r²SCAN single point, 11 runs: from 7 s (4 atoms, 243 k-points, light settings) to 27 s (8 atoms, 160 k-points, spin-polarised, light settings) on 4 vCPUs (Intel Xeon), summing to 2.7 min.", "r²SCAN single point (8 atoms, 200 k-points, spin-polarised, light settings): 10 s on 16 vCPUs (Intel Xeon).", "r²SCAN relaxation (4 atoms, 320 k-points, 5 steps): 14 s on 4 vCPUs (Intel Xeon).", "r²SCAN relaxation (4 atoms, 2,000 k-points, 5 steps): 17 s on 16 vCPUs (Intel Xeon).", "r²SCAN single point with band energies (4 atoms, 432 k-points, bands at 326 k-points): 25 s on 4 vCPUs (Intel Xeon).", "Together these used 21 vCPU-minutes."]}}